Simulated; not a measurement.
{"formula": "CaNi", "space_group": "R-3m", "property": "plasma frequency and Fermi velocity", "method": {"name": "r²SCAN+rVV10", "program": "The DFT code and BoltzTraP2 26.3.1", "known_error": "In our tests on 28 metals, its plasma frequencies missed the measured ones by 13% in the median and were mostly too high, most of all in the magnets Fe and FeSn, at 1.7 and 2.6 times the measured."}, "notes": ["BoltzTraP2 interpolated the bands from 598 irreducible k-points. The sums over the Fermi surface are at 300 K, without spin–orbit coupling. The plasma frequency is Drude's, unscreened. All electrons are taken to have one mean free path λ, which isn't calculated. Correlations that make electrons heavier are left out.", "These are the figures of the magnetic order that is given, and can change much with that order."], "caution": "The crystal's structure or ground state is in some doubt; see the notes after the results.", "values": {"plasma_frequency_eV": 3.61, "rms_fermi_velocity_1e5_m_per_s": 4.11, "resistivity_times_mean_free_path_1e-16_ohm_m2": 19.6, "lowest_plasma_frequency_eV": 3.52, "highest_plasma_frequency_eV": 3.65, "resistivity_times_mean_free_path_along_best_axis_1e-16_ohm_m2": 17.1, "resistivity_times_mean_free_path_along_worst_axis_1e-16_ohm_m2": 27.6, "spin_polarisation_of_current_percent": -20}, "structure": {"cell": {"a": 3.919, "c": 21.954}, "sites": [["Ca", "6c", 0, 0, 0.086], ["Ni", "6c", 0, 0, 0.3331]], "relaxed_in": "r²SCAN+rVV10", "starting_structure": "a calculated one from the Alexandria database"}, "ground_state": {"method": "r²SCAN+rVV10", "program": "dft", "energy_above_hull_meV_per_atom": 7, "magnetic_order": "ferromagnetic", "kind_of_order_is_decided_in_this_method": false}, "notes_on_the_results": {"notes": ["The plasma frequency is 3.65 eV in the ab plane and 3.52 along c, with a root mean square of 3.61.", "The resistivity times λ is 17.1 × 10⁻¹⁶ Ω m² in the ab plane and 27.6 along c, with a harmonic mean of 19.6.", "The mean plasma frequency is 2.29 eV for the majority spin and 2.79 eV for the minority spin, which add in squares. In these sums the two spins have 0.49 and 0.23 states per eV and atom, with root-mean-square velocities of 3.15 and 5.66 × 10⁵ m/s. With one relaxation time, the current's spin polarisation is 20%, in favour of the minority spin.", "The remaining notes are on the crystal's structure and ground state.", "Only estimates put some other structures of this formula higher, so one may still be lower. They rest partly on a stored DFT result in the DFT code's r²SCAN, shifted by a fit to the scale of the DFT code's r²SCAN+rVV10, and partly on a structure that a learned potential relaxed, and DFT didn't.", "The magnetic order is undecided, since the lowest states are too close to rank with confidence. DFT often gives a metal weak moments that the real one lacks, so this one's may not be real."]}, "run_times": {"this_property": ["r²SCAN+rVV10 single point with band energies, 4 runs (4 atoms, 2,704 k-points, spin-polarised): from 10 s (bands at 264 k-points) to 22 s (bands at 598 k-points) on 16 vCPUs (AMD EPYC), summing to 65 s.", "BoltzTraP2, band interpolation and Boltzmann transport, 3 runs (4 atoms, 7 bands): from 7 s (98 irreducible k-points) to 11 s (598 irreducible k-points) on 4 vCPUs (AMD EPYC), summing to 26 s.", "r²SCAN+rVV10 single point with band energies (4 atoms, 2,704 k-points, bands at 320 k-points, spin-polarised): 21 s on 16 vCPUs (AMD EPYC).", "Together these used 25 vCPU-minutes."]}}